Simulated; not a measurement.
{"formula": "FeV2O6", "space_group": "C2/c", "property": "magnetic ground state among collinear orders", "method": {"name": "r²SCAN+U (U = 2.5 eV on Fe and 1 eV on V)", "program": "dft", "known_error": "On oxides and halides with a U in our tests, it told rightly whether a magnet has a net moment or is an antiferromagnet in 158 of 184, missed measured ordered moments by 0.3 μB on average, and gave an order to 10 of 11 that really have none. Its competing phases and elements may have used one too. Put on one zero, their energies agreed within 0.13 meV per atom in nine of ten, but about one magnetic run in fifty ended in another state."}, "notes": ["The moments are spins alone, and a site's is that within a sphere whose radius is about 0.4 of its atom's shortest bond.", "In our tests on oxides, the gap in r²SCAN with a U missed measured ones by 0.5 eV on average, and was about as often too wide as too narrow."], "caution": "Some of these results are doubtful; see the notes after them.", "values": {"magnetic_order": "antiferromagnetic", "kind_of_order_is_decided_in_this_method": true, "net_moment_μB_per_formula_unit": 0.0, "site_moments_μB": {"Fe": [3.44, -3.44]}, "list_of_orders": [{"order": "the ground state's order (spins opposed in none of the Fe–Fe pairs at 3.29 Å, all at 5.66 Å and all at 6.73 Å)", "energy_meV_per_magnetic_atom": -1.2}, {"order": "spins opposed in none of the Fe–Fe pairs at 3.29 Å, half at 5.66 Å and half at 6.73 Å", "energy_meV_per_magnetic_atom": -0.7}, {"order": "parallel spins", "energy_meV_per_magnetic_atom": 0}, {"order": "spins opposed in half of the Fe–Fe pairs at 3.29 Å, all at 5.66 Å and half at 6.73 Å", "energy_meV_per_magnetic_atom": 0.8}, {"order": "spins opposed in all of the Fe–Fe pairs at 3.29 Å, all at 5.66 Å and none at 6.73 Å", "energy_meV_per_magnetic_atom": 3.2}]}, "structure": {"cell": {"a": 9.964, "b": 9.056, "c": 5.803, "beta": 110.42}, "sites": [["Fe", "4e", 0, 0.086, 0.25], ["V", "8f", 0.2021, 0.4101, 0.2413], ["O", "8f", 0.1177, 0.0797, 0.647], ["O", "8f", 0.1388, 0.4917, 0.946], ["O", "8f", 0.1458, 0.238, 0.2225]], "relaxed_in": "r²SCAN+U (U = 2.5 eV on Fe and 1 eV on V)", "starting_structure": "a calculated one from the Materials Project"}, "ground_state": {"method": "r²SCAN+U", "program": "dft", "energy_above_hull_meV_per_atom": 15}, "notes_on_the_results": {"notes": ["By their coarse meshes of k-points, the list's energies can be several meV off.", "Spins are parallel out to 3.29 Å, and opposed in all of the Fe–Fe pairs at 5.66 Å and in none at 5.80 Å. The spins form alternating (100) layers, 4.7 Å apart.", "This is the lowest state found from 11 collinear starts. The list's distances and energies, per Fe, are from rougher runs with fewer k-points, on the structure relaxed from parallel spins. With the full k-points, and relaxed only where that promised a gain, this state lies 1.2 meV per Fe below parallel spins. Relaxing this order promised next to no gain, so its structure is the one to which the parallel start relaxed. The list leaves out further states, from +0.9 up.", "The electrons with a U may settle in several states, and this is the lowest that a search found in this cell."]}}